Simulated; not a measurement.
{"formula": "Ta5Mo4", "space_group": "P-3m1", "property": "electric field gradients and quadrupole couplings", "method": {"name": "r²SCAN", "program": "dft", "known_error": "In our tests on 74 crystals, 83 quadrupole couplings of various elements lay typically 10% from the measured ones, and within 25% four times in five, though small ones can be far off."}, "notes": ["Spin–orbit coupling is left out, which can move the gradients at and beside Ta. In our tests it moved some heavy elements' by next to nothing, and Bi's in Bi₂Se₃ by over half."], "caution": "Some of these results are doubtful; see the notes after them.", "structure": {"cell": {"a": 4.563, "c": 8.38}, "sites": [["Ta", "1a", 0, 0, 0], ["Ta", "2d", "1/3", "2/3", 0.2181], ["Ta", "2d", "1/3", "2/3", 0.5662], ["Mo", "2c", 0, 0, 0.3379], ["Mo", "2d", "1/3", "2/3", 0.889]], "relaxed_in": "r²SCAN", "starting_structure": "a guess, made by putting other elements into another crystal's structure, and relaxing or resizing it with learned potentials"}, "values": {"sites": null}, "ground_state": {"method": "r²SCAN", "program": "dft", "energy_above_hull_meV_per_atom": 1, "magnetic_order": "none"}, "notes_on_the_results": {"notes": ["The gradients are for atoms at rest. Vzz is the tensor's principal value of largest size, in 10²¹ V/m², and η its asymmetry. C_Q is the size of eQVzz/h, for ⁹⁵Mo, which has spin 5/2 and Q = −22 mb (Stone, IAEA, INDC(NDS)-0833, 2021). A site's number counts its element's sites in the structure's order. None is given as a value, since a gradient at Mo didn't settle.", "The gradient at Mo1 didn't settle, since its Vzz of about −0.29 changes by 0.10 on a coarser mesh of k-points.", "At Mo2, Vzz = −0.82 along c (towards a neighbouring Ta) and η = 0, so ⁹⁵Mo has C_Q = 0.438 MHz and its highest NQR line at 0.131 MHz. A coarser mesh of k-points changes it by 14%.", "By Löwdin's projections, Mo2's d orbitals hold 5.44 electrons, and dxy + dx²−y² − (dxz + dyz)/2 − dz² is −0.07, with z along the axis of Vzz. These counts move charge from anions to cations, so they compare only between sites with like neighbours, and to about 0.03 electron. A positive imbalance makes Vzz more positive, but uneven p orbitals, which aren't counted, often outweigh it.", "Vzz at other sites: Ta1 +1.87, Ta2 +1.69, Ta3 −1.87.", "At another element's site that isn't called unsure, a coarser mesh of k-points may change the gradient by up to a quarter, or by 0.04 × 10²¹ V/m² where it is small.", "The remaining notes are on the crystal's structure and ground state.", "Learned potentials relaxed some other structures of this formula and put them higher, and DFT didn't calculate them, so one may still be lower."]}, "run_times": {"this_property": ["r²SCAN single point with electric field gradients, 2 runs (9 atoms): 8 s (1,536 k-points) and 15 s (3,087 k-points) on 16 vCPUs (AMD EPYC).", "r²SCAN single point (9 atoms, 726 k-points): 20 s on 4 vCPUs (AMD EPYC).", "Together these used 7.5 vCPU-minutes."]}}